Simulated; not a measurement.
{"defect": "Si in place of Ga", "place": "0.6 Å into the amorphous InGa₃Zn₂O₈ from interface 2, amorphous InGa₃Zn₂O₈ over amorphous HfO₂", "stack": "amorphous HfO₂ on amorphous InGa₃Zn₂O₈", "series": ["an impurity on one Ga site of amorphous InGa₃Zn₂O₈ (at atom Ga31) in a stack of amorphous HfO₂ on amorphous InGa₃Zn₂O₈, by its element"], "model": "The clean cell has 260 atoms and is 11.0 × 11.0 Å in the plane. It repeats 14 Å of amorphous InGa₃Zn₂O₈ and 12 Å of amorphous HfO₂, with no vacuum. The periodic stack has 14 Å of amorphous InGa₃Zn₂O₈ and 12 Å of amorphous HfO₂, with two abrupt interfaces and no hydrogen. Both glasses were melted and quenched together, with walls to keep their cations from mixing, on the learned potential NEP89, and then annealed on the learned potential PET-MAD, while a restraint kept the layers from polarising along the normal. This one was chosen from 8 that r²SCAN relaxed, by their energies, gaps, built-in fields and odd coordinations. It was quenched as InGaZnO₄, and Ga then replaced half of the In, evenly in depth and on the sites with fewer neighbours. r²SCAN aged it by keeping whichever of 601 local disturbances lowered it, and relaxed its atoms and its period at a fixed area. The glass rearranged on that replacement, with atoms moving by up to 2.3 Å, so a site may have other neighbours than in the InGaZnO₄ stack. It is one model of many possible local structures.", "method": "Plane-wave PAW DFT in our DFT code, with waves that fade out about a cutoff of 510 eV and end at 561, the one k-point (¼, ¼, ¼) and 0.01 eV of Gaussian smearing. The meta-GGA r²SCAN and the screened hybrid HSE06 each relaxed all the atoms, at a fixed lattice. The learned potential PET-MAD, which knows no charge, relaxed 50 starts near this site and proposed 16 forms. Rough neutral single points, and then the relaxed states' orbitals, suggested which charges could be stable with the Fermi level between about -0.2 and 4.5 eV on HSE06's scale below. No charge past ±4 was tried, nor past ±2 in a cell that differs from the clean one only by an O atom or an added H. r²SCAN relaxed the likeliest forms, and some that were built by rule, with the charge +1 or 0. In each charge that it held, it also relaxed any new form among the lowest two that another learned potential found from those forms and 32 or more distortions. That search had two rounds, whose starts and forms are counted together, repeats included. The second had more and other distortions, and handed up to twice as many forms to r²SCAN. HSE06 relaxed the lowest of them and further starts, with the charge +1 or 0. Each charge's lowest state was then solved again, in every functional, with a free spin and a search for lower electronic states. A charge counts only if it stays at the defect. Its periodic images are removed by this study's own solution of Komsa and Pasquarello's model, with a Gaussian charge and a fitted dipole between layers of calculated permittivity, lined up at the far atoms. As a check, HSE06 relaxed each state again in a cell of twice the area, without that search. A layer's band edges are calculated apart, in the same functional on a k-mesh, and lined up by the potential at its inner atoms. They are the bulk material's, and lack a thin layer's confinement, though a monolayer's are those of the lone sheet. A crystal's have r²SCAN's shift from spin–orbit coupling, which nothing else has, and a glass's lie in the tails of its bands. No energy has vibrations or temperature.", "known_errors": "Against 10 measured levels of dangling bonds at Si and SiC under SiO₂, HSE06 was 0.58 eV off on average (28% of the gap). That failed our check, as it did no better between like cases than predicting no change. On Si its +1/0 levels were on average 0.31 eV too low (28%), and its 0/−1 levels 0.13 eV too high (12%). On SiC those of a C adatom over a second-layer C, which may not be the measured centre, were 2.01 eV too high (62%). Against 46 measured levels of main-group defects in bulk crystals, placed in the middle of such stacks' channels, HSE06 gave a value for 43, and was 0.13 eV off on average (7% of the gap). That missed our marks, but beat predicting no change between like cases. Against 24 measured levels of transition metals placed likewise, HSE06 was 0.18 eV off on average (13% of the gap). That passed our check. Against 9 measured levels in insulators, which are less surely assigned, HSE06 gave a value for 7, and was 0.54 eV off on average (8% of the insulator's calculated gap), mostly too low. That missed our marks, but beat predicting no change between like cases. Against 36 measured valence offsets at insulators, HSE06 was 0.73 eV off on average (36% of their size), mostly too low. That missed our marks, but beat predicting no change between like cases. HSE06's isotropic hyperfine couplings were a median of 22% from 9 measured ones. That missed our marks, but beat predicting no change between like cases. A 4×4 k-mesh moved r²SCAN's formation energies of seven defects by up to 0.03 eV (about 1%) in a stack on Si that is 12 Å wide, and a Si vacancy's by 0.18 eV (about 5%) in one of 11 Å. The search for forms had one round unless the method says two, and it can miss a lower one, above all in a glass. After one round, a harder search put some charge over 0.1 eV lower in r²SCAN in 18 of 70 random defects, by 0.55 eV on average (19% of those formation energies) and up to 1.3. After two, a third round did so in 8 of 50 others, by 0.47 eV on average (23% of those formation energies) and up to 1.0. A state with fewer than two unpaired electrons had our DFT code's light search for lower electronic states, and its standard one lowered none of 180 such states. In 139 defects, VASP's r²SCAN levels on the same structures differed by 0.02 eV on average (0.8% of the first layer's HSE06 gap).", "notes": ["None of the other charges that were tried gave HSE06 a deep level in that range. This cell can't show a shallow level.", "In HSE06 the valence band of amorphous HfO₂ reaches into the gap of amorphous InGa₃Zn₂O₈, to 0.08 eV, so a level or a Fermi level under that lies in that band."], "conventions": "Edges, levels and orbitals count from each functional's own valence edge of amorphous InGa₃Zn₂O₈, where that layer comes nearest to the defect. A formation energy has the Fermi level there, and exchanges atoms with Si and α-Ga. A solid element has its r²SCAN structure, a dense k-mesh, and no spin unless it's Cr, Mn, Fe, Co or Ni. A hybrid's energy for a metal is a doubtful zero, as the program often warned there of an unstable state, and its search lowered Co and Ni by 0.1 to 0.3 eV an atom. Atoms keep their numbers in the clean stack. The near atoms' places count from the defect's centre, with z across the layers. Each is at its periodic image nearest that, so a bond may cross the cell's edge. An IAO charge is an atom's charge in our DFT code's intrinsic atomic orbitals.", "the_site_in_the_clean_stack_in_HSE06": {"atoms": [{"atom": "Ga31", "bonds_angstrom": ["O 1.819", "O 1.852", "O 1.877", "O 1.899"], "bond_angles_degrees": [87.9, 105.3, 109.9, 112.6, 117.7, 122.5], "iao_charge": 1.08}]}, "band_edges_eV": {"HSE06": {"amorphous InGa₃Zn₂O₈": {"valence": 0.0, "conduction": 2.86}, "amorphous HfO₂": {"valence": 0.08, "conduction": 5.64}}, "HISS": {"amorphous InGa₃Zn₂O₈": {"valence": 0.0, "conduction": 3.81}, "amorphous HfO₂": {"valence": 0.15, "conduction": 6.51}}, "TASK": {"amorphous InGa₃Zn₂O₈": {"valence": 0.0, "conduction": 2.71}, "amorphous HfO₂": {"valence": -0.07, "conduction": 5.24}}, "r²SCAN": {"amorphous InGa₃Zn₂O₈": {"valence": 0.0, "conduction": 1.71}, "amorphous HfO₂": {"valence": -0.06, "conduction": 4.39}}}, "lowest held charges as the Fermi level rises through the gap of amorphous InGa₃Zn₂O₈": {"HSE06": ["+1"], "HISS": ["+1"], "TASK": ["+1"], "r²SCAN": ["+1"]}, "charge_states": [{"charge": "+1", "formation_energy_eV": {"HSE06": -4.94, "HISS": -5.62, "r²SCAN": -4.0}, "in_HSE06": {"net_spin_moment_mu_B": 0, "atoms": [{"atom": "Si261", "bonds_angstrom": {"O207": 1.609, "O233": 1.636, "O75": 1.661, "O62": 1.683}, "bond_angles_degrees": [100.3, 105.3, 107.1, 110.5, 116.0, 117.8], "iao_charge": 1.72}], "new_bonds_angstrom": {"O62–Si261": 1.68, "O75–Si261": 1.66, "O207–Si261": 1.61, "O233–Si261": 1.64}, "largest_move_of_a_host_atom_angstrom": {"within 5 Å": 0.33, "beyond": 0.1}, "included_correction_for_periodic_images_eV": 0.06, "near_atoms_angstrom": {"Si261": [0.0, 0.0, 0.0], "O207": [0.16, 0.82, -1.37], "O233": [-1.11, -1.2, 0.04], "O75": [-0.59, 0.98, 1.2], "O62": [1.48, -0.75, 0.31], "O203": [-0.17, -1.44, 2.5], "O238": [2.52, 1.72, 0.08], "Ga35": [2.68, 0.54, 1.53], "Ga6": [-0.32, 0.37, 3.11], "O61": [-1.21, 3.04, -0.22], "Hf149": [2.12, 1.55, -1.97], "Ga10": [-1.34, -2.53, 1.63], "O111": [-1.61, -1.06, -2.68], "Ga27": [-0.4, 3.0, 1.49], "O234": [1.53, 0.87, 2.92], "O192": [-3.26, 0.14, -1.02], "In32": [-3.17, 0.56, 1.19]}}, "change of HSE06's formation energy in a cell of twice the area, eV": 0.03, "higher_forms_without_the_electronic_search": {"r²SCAN": [{"eV_higher": 0.68, "net_spin_moment_mu_B": 0, "new_bonds_angstrom": {"In32–O233": 2.13, "O61–Si261": 1.67, "O75–Si261": 1.62, "O207–Si261": 1.58, "O233–Si261": 1.64}, "broken_bonds_angstrom": {"Ga10–O233": 3.0, "Ga13–O107": 2.7, "Ga27–O61": 3.18, "In32–O75": 3.05, "In32–O192": 2.89, "Ga40–O123": 2.69, "Zn43–O181": 2.56, "Hf151–O207": 3.21}}, {"eV_higher": 1.01, "net_spin_moment_mu_B": 0, "new_bonds_angstrom": {"In32–O233": 2.12, "O62–Si261": 1.64, "O75–Si261": 1.63, "O207–Si261": 1.61, "O238–Si261": 1.71}, "broken_bonds_angstrom": {"Ga6–O93": 2.72, "In32–O75": 3.15, "Ga35–O62": 2.95, "Zn46–O238": 2.77, "Hf151–O207": 3.12}}, {"eV_higher": 1.59, "net_spin_moment_mu_B": 0, "new_bonds_angstrom": {"O62–Si261": 1.62, "O75–Si261": 1.62, "Hf150–O207": 2.28, "O203–Si261": 1.69, "O233–Si261": 1.59}, "broken_bonds_angstrom": {"Ga40–O123": 2.77, "O67–Hf145": 3.14}}]}}], "charges_tried_and_not_held": {"HSE06": {"0": "an electron lay in the stack's own empty states, wholly or in part"}, "r²SCAN": {"0": "an electron lay in the stack's own empty states, wholly or in part"}}, "agreement_of_the_functionals": {"formation_energies_of_one_sign": "1 of 1"}, "run_times": ["r²SCAN relaxation in our DFT code (260 atoms): 227 s on 16 vCPUs (AMD EPYC).", "search of the defect's forms with the learned potential PET-MAD, 2 runs (260 atoms): 143 to 235 s each on 16 vCPUs (Intel Xeon).", "r²SCAN single point with a search for lower states in our DFT code (260 atoms): 201 s on 32 vCPUs (AMD EPYC).", "r²SCAN rough single points on the proposed forms in our DFT code, 2 runs (260 atoms): 167 to 240 s each on 16 vCPUs (AMD EPYC).", "r²SCAN relaxation in our DFT code, 10 runs (260 atoms): 15 to 24 s each on one H100.", "relaxations with a learned potential, and not DFT, 2 runs (260 atoms): 8 to 10 s each on one shared H100.", "r²SCAN single point with a search for lower states in our DFT code (260 atoms): 19 s on one H100.", "HSE06 relaxation in our DFT code (260 atoms): 405 s on 32 vCPUs (AMD EPYC).", "HSE06 single point with a search for lower states in our DFT code (260 atoms): 1,134 s on 32 vCPUs (AMD EPYC).", "HSE06 relaxation in our DFT code, 3 runs (260 to 520 atoms): 27 to 77 s each on one H100.", "HSE06 single point with a search for lower states in our DFT code (260 atoms): 64 s on one H100.", "HISS single point with a search for lower states in our DFT code (260 atoms): 87 s on one H100.", "HISS single point with a search for lower states in our DFT code (260 atoms): 1,857 s on 32 vCPUs (Intel Xeon).", "TASK single point with a search for lower states in our DFT code (260 atoms): 19 s on one H100.", "TASK single point with a search for lower states in our DFT code (260 atoms): 219 s on 32 vCPUs (AMD EPYC).", "HSE06 relaxation in our DFT code (520 atoms): 54 s on one H200."]}